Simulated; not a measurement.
{"formula": "CoIn2SnO6", "space_group": "R3", "property": "lattice thermal conductivity", "of": {"temperature_K": 300}, "method": {"name": "the phonons' Boltzmann equation with three-phonon, four-phonon and isotope scattering but none by spins, and wave-like tunnelling between branches, on forces from r²SCAN+U", "program": "The DFT code, phono3py 4.13 and FourPhonon 1.3, with our own scripts for the force constants", "known_error": "In our test of r²SCAN near 300 K on 44 crystals that are bonded in three dimensions, it lay typically 13% above single crystals' measured values and 50% above polycrystals', and one in ten was off by a factor of 2. None of those was a metal or a magnet, or held hydrogen."}, "notes": ["The crystal is taken as perfectly ordered, and any mixing of its elements on one kind of site, as in a solid solution, would usually lower the conductivity, and greatly if their masses differ widely.", "The conductivity is a mean over directions, for the perfect lattice as it is at 0 K, whether or not that survives to this temperature.", "The force constants were fitted to the forces in 70 randomly displaced supercells, with Born charges found by perturbation theory with PBEsol+U, on the crystal as relaxed in that, with a U of 3.32 eV on Co.", "The strongest bonds set the cubic forces' share, which says little of a loosely held atom.", "The carriers' medians are weighted by the heat that each mode carries, and that of the free path needn't be the product of the other two. These medians follow whichever modes still carry the heat, so more scattering can raise them.", "Branches are counted from the lowest at each wavevector.", "The phonons' mesh has 1,089 wavevectors, and a listed mode's share of the heat is that of all its equivalent wavevectors together. The modes nearest Γ also stand for the longer waves that the mesh misses, so their shares, and those of the lowest frequencies, depend on the mesh.", "Tunnelling between branches is in the conductivity, and is left out of the shares of the heat and of the medians.", "An element's sites are numbered in the order in which the structure lists them.", "The heat capacity and the diffusivity too are the vibrations' alone.", "Wavevectors q are in the reciprocal axes of the conventional cell.", "The values leave out spin–orbit coupling.", "The remaining notes are on the crystal's structure and ground state.", "In our tests on oxides, the gap in r²SCAN with a U missed measured ones by 0.5 eV on average, and was about as often too wide as too narrow.", "r²SCAN+U can choose the wrong magnetic order, or give one to a crystal that really has none."], "values": {"conductivity_W_per_m_K": 9.7, "conductivity_by_axis_W_per_m_K": {"a": 9.7, "b": 9.7, "c": 9.8}, "isotopically_pure_conductivity_W_per_m_K": 9.8, "conductivity_in_100_nm_grains_W_per_m_K": 5.3, "conductivity_by_axis_within_one_100_nm_grain_W_per_m_K": {"a": 5.4, "b": 5.4, "c": 5.0}, "frequency_below_which_heat_is_carried_in_100_nm_grains_cm-1": {"50%": 81, "90%": 193}, "percent_of_heat_by_the_lowest_three_branches_in_100_nm_grains": 74, "lattice_thermal_diffusivity_mm2_per_s": 3.6, "isochoric_heat_capacity_MJ_per_m3_K": 2.71, "heat_carriers": {"median_free_path_nm": 89, "median_speed_km_per_s": 3.0, "median_lifetime_ps": 21, "percent_of_heat_capacity_that_carries_half_the_heat": 0.56}, "frequency_below_which_heat_is_carried_cm-1": {"50%": 60, "90%": 148}, "percent_of_heat_by_frequency_cm-1": {"0 to 40": 22, "40 to 60": 27, "60 to 80": 18, "80 to 100": 15, "100 to 120": 4, "120 to 140": 3, "140 to 160": 2, "160 to 180": 2, "180 to 200": 2, "over 200": 5}, "percent_of_heat_by_branch": {"1": 20, "2": 39, "3": 27, "4": 2, "5": 2, "6": 2, "7 to 30": 9}, "modes_that_carry_the_most_heat": [{"branch": 3, "at": "q = (1/11, 0, 0)", "equivalent_wavevectors": 6, "frequency_cm-1": 42, "speed_km_per_s": 6.4, "lifetime_ps": 57, "percent_of_heat": 7.5}, {"branch": 2, "at": "q = (1/11, 0, 0)", "equivalent_wavevectors": 6, "frequency_cm-1": 21, "speed_km_per_s": 3.2, "lifetime_ps": 160, "percent_of_heat": 5.4}, {"branch": 2, "at": "q = (1/11, 0, 1/3)", "equivalent_wavevectors": 6, "frequency_cm-1": 32, "speed_km_per_s": 3.2, "lifetime_ps": 150, "percent_of_heat": 4.9}, {"branch": 3, "at": "q = (0, 0, 1/3)", "equivalent_wavevectors": 2, "frequency_cm-1": 44, "speed_km_per_s": 5.5, "lifetime_ps": 90, "percent_of_heat": 4.2}, {"branch": 1, "at": "q = (0, 1/11, 1/3)", "equivalent_wavevectors": 6, "frequency_cm-1": 32, "speed_km_per_s": 3.1, "lifetime_ps": 80, "percent_of_heat": 2.6}, {"branch": 3, "at": "q = (1/11, 0, 1/3)", "equivalent_wavevectors": 6, "frequency_cm-1": 60, "speed_km_per_s": 5.8, "lifetime_ps": 22, "percent_of_heat": 2.5}, {"branch": 2, "at": "q = (0, 1/11, 1/3)", "equivalent_wavevectors": 6, "frequency_cm-1": 33, "speed_km_per_s": 3.2, "lifetime_ps": 67, "percent_of_heat": 2.4}, {"branch": 3, "at": "q = (1/11, 1/11, 0)", "equivalent_wavevectors": 6, "frequency_cm-1": 72, "speed_km_per_s": 6.1, "lifetime_ps": 21, "percent_of_heat": 2.0}], "heat_capacity_weighted_anharmonic_linewidth_percent_of_frequency": 1.8, "cubic_forces_at_classical_thermal_displacements_percent_of_harmonic": 15, "four_phonon_percent_of_heat_carrying_phonons_scattering": 4, "tunnelling_percent_of_conductivity": 3}, "structure": {"cell": {"a": 5.403, "c": 14.301}, "sites": [["Co", "3a", 0, 0, 0], ["In", "3a", 0, 0, 0.2167], ["In", "3a", 0, 0, 0.718], ["Sn", "3a", 0, 0, 0.5067], ["O", "9b", 0.012, 0.7123, 0.6056], ["O", "9b", 0.0205, 0.3131, 0.1075]], "relaxed_in": "r²SCAN+U (U = 2.3 eV on Co)", "starting_structure": "a calculated one from the Alexandria database"}, "ground_state": {"method": "r²SCAN+U", "program": "dft", "energy_above_hull_meV_per_atom": 26, "magnetic_order": "antiferromagnetic"}, "notes_on_the_results": {"notes": ["The forces are those of the antiferromagnetic state that was calculated, at 0 K. Its spins or orbitals then have less symmetry than the crystal, so the fit averages the force constants over their domains, and misses the harmonic forces by 0.5%. Heat that the spins carry is left out, and so is their scattering of phonons. That scattering would lower the lattice's part, above all where the spins are disordered. In our test at 300 K, MnF₂, MnO and MnTe, and NiO and Fe₂O₃ with a U, came out at 0.7 to 1.4 times their measured conductivities, but Cr₂O₃ at 3.4 times.", "The conductivity would be 4% higher without four-phonon scattering, and unchanged in the relaxation-time approximation.", "Our own correction for the longest sound waves, which phono3py's mesh samples poorly, gives 15% of the conductivity.", "The grains' walls are taken to scatter every phonon. The conductivity in grains includes 0.27 W/(m K) of tunnelling, which was calculated again with the walls' scattering added to the modes' widths. The values by axis within one grain include tunnelling.", "By the fitted force constants, the lowest optical mode at Γ is 129 cm⁻¹, moving the atoms mostly along c, with 60% of its kinetic energy on In (42% on In1 and 18% on In2), 19% on Sn and 18% on Co; and the lowest mode of the waves that double the cell, at q = (0, 1/2, 1), is 90 cm⁻¹, with 58% of its kinetic energy on In (32% on In1 and 26% on In2), 22% on Sn and 13% on O. A mode can be low because its atoms are heavy, so these shares needn't show which atom is held most loosely.", "A separate calculation of its harmonic spectrum, by frozen waves, found no imaginary mode at its own wavevectors."]}, "run_times": {"this_property": ["Drawing of randomly displaced supercells: 2 s on 4 vCPUs (AMD EPYC).", "r²SCAN+U single point, 74 runs (spin-polarised): from 25 s (60 atoms, 12 k-points) to 5.1 min (100 atoms, 18 k-points) on 16 vCPUs, summing to 2.0 h.", "PBEsol+U single point, 4 runs (20 atoms, spin-polarised): from 18 s (24 k-points, light settings) to 31 s (36 k-points) on 4 vCPUs (Intel Xeon), summing to 93 s.", "PBEsol+U single point, 2 runs (20 atoms, spin-polarised): 17 s (168 k-points) and 26 s (192 k-points) on 16 vCPUs (AMD EPYC).", "PBEsol+U search for the lowest filling of the orbitals, 2 runs (20 atoms, 12 k-points, spin-polarised, light settings): 7 to 23 s each on 4 vCPUs.", "PBEsol+U relaxation (20 atoms, 80 k-points, spin-polarised, 6 steps): 25 s on 16 vCPUs (AMD EPYC).", "PBEsol+U single point with band energies, 2 runs (20 atoms, 168 k-points, spin-polarised): 19 s (bands at 7 k-points) and 2.2 min (bands at 274 k-points) on 16 vCPUs.", "PBEsol+U DFPT permittivity and Born charges with their ground state (20 atoms, 90 k-points, 720-point k-mesh for the field's response in a reduced basis, spin-polarised): 11 min on 32 vCPUs (Intel Xeon).", "phono3py and FourPhonon, phonon Boltzmann transport with three-phonon scattering and randomly sampled four-phonon processes, after a fit of force constants to given forces (10 atoms, 1,089 three-phonon q-points): 4.4 min on 16 vCPUs (AMD EPYC).", "Together these used 40 vCPU-hours."]}}